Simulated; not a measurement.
{"formula": "CrSbSe3", "space_group": "P2_1/m", "property": "relaxed structure and formation energy", "method": {"name": "r²SCAN+rVV10", "program": "dft", "known_error": "On layered crystals in our tests, it missed measured formation enthalpies by 0.08 eV per atom and volumes by 1.9% on average. Its competing phases and elements may have used any of our builds. Put on one zero, their energies agreed within 0.13 meV per atom in nine of ten, but about one magnetic run in fifty ended in another state."}, "notes": ["A learned potential took the relaxation's first steps, and DFT finished it. No distortion of lower symmetry was looked for, except any that an order of spins or orbitals brings, so the crystal may be unstable against one.", "The values with spin–orbit coupling rest on a further run, with no atom moved and the spins started along c. All the others leave it out.", "The hull is built from a list of measured and predicted phases of these elements, in the same method. Most of those were relaxed by a learned potential and then loosely by DFT, which in a few left the potential's cell as it was.", "In our tests the cohesive energies of 22 transition metals missed by 0.4 eV per atom on average, and a compound carries its elements' errors in proportion.", "A label such as Se1 counts that element's sites, in the structure's order.", "r²SCAN+rVV10 can choose the wrong magnetic order, or give one to a crystal that really has none."], "caution": "Some of these results are doubtful; see the notes after them.", "values": {"formation_energy_eV_per_atom": -0.54, "energy_above_hull_meV_per_atom": 46, "cohesive_energy_eV_per_atom": 3.47, "band_gap_eV": 0.12, "gap_is_direct": false, "least_direct_gap_eV": 0.35, "density_g_per_cm3": 5.63, "volume_Å3_per_atom": 24.24, "magnetic_order": "ferromagnetic", "kind_of_order_is_decided_in_this_method": false, "net_moment_μB_per_formula_unit": 3.0, "formation_energy_with_spin_orbit_eV_per_atom": -0.535, "band_gap_with_spin_orbit_eV": 0.11, "dimensions_of_bonding": 2, "is_polar": false, "nearest_neighbours_Å": {"Cr–Se": 2.55, "Sb–Se": 2.62}, "neighbours": {"Cr": "6 Se at 2.55 to 2.66 Å [CrSe₆ octahedron, angles 82 to 96°]", "Sb": "6 Se (1 at 2.62, 2 at 2.67 and 3 at 3.10 Å)", "Se1": "2 Cr at 2.59 Å and 1 Sb at 2.62 Å", "Se2": "1 Cr at 2.66 Å and 2 Sb at 2.67 Å", "Se3": "3 Cr (1 at 2.55 and 2 at 2.57 Å) and 3 Sb at 3.10 Å"}, "shortest_distances_of_other_pairs_Å": {"Cr–Cr": 3.79, "Sb–Sb": 3.79, "Cr–Sb": 3.83}, "lowest_mixture_of_other_formulas": [{"formula": "Cr2Se3", "space_group": "R-3", "share_of_atoms": 0.5, "formation_energy_eV_per_atom": -0.834, "structure_is_from": "the Materials Project"}, {"formula": "Sb2Se3", "space_group": "Pnma", "share_of_atoms": 0.5, "formation_energy_eV_per_atom": -0.289, "structure_is_from": "the Materials Project"}], "energy_above_that_mixture_meV_per_atom": 22}, "measured": ["Measured on CrSbSe3 (Pnma): band gap 0.7 eV (polycrystal, resistivity against temperature).", "Measured on CrSbSe3 (Pnma): net moment 0.6 μB/atom (at 1.8 K, by magnetometry, on a polycrystal).", "Measured on CrSbSe3 (Pnma): saturation moment per atom 0.6 μB (polycrystal, saturation magnetisation by VSM at 1.8 K)."], "structure": {"cell": {"a": 6.75, "b": 3.789, "c": 9.477, "beta": 90.03}, "sites": [["Cr", "2e", 0.0733, 0.25, 0.3312], ["Sb", "2e", 0.4179, 0.25, 0.6987], ["Se", "2e", 0.0713, 0.25, 0.8242], ["Se", "2e", 0.3858, 0.25, 0.1601], ["Se", "2e", 0.7942, 0.25, 0.5121]], "relaxed_in": "r²SCAN+rVV10", "before_relaxation": {"source": "a calculated one from the Alexandria database", "space_group": "P2_1/m", "cell": {"a": 6.795, "b": 3.831, "c": 10.168, "beta": 90.35}, "sites": [["Cr", "2e", 0.0734, 0.25, 0.3415], ["Sb", "2e", 0.4185, 0.25, 0.6853], ["Se", "2e", 0.0697, 0.25, 0.8024], ["Se", "2e", 0.3826, 0.25, 0.1822], ["Se", "2e", 0.7955, 0.25, 0.5115]]}}, "notes_on_the_results": {"notes": ["Through its 6 Se, Cr shares edges with 4 Cr and 5 Sb, and corners with 3 Sb. Through its 6 Se, Sb shares edges with 5 Cr and 4 Sb, and corners with 3 Cr.", "The strongest bonds, judged by their lengths, form layers, and the shortest contact between those is Se–Se at 3.82 Å.", "The formation energy is relative to antiferromagnetic bcc Cr, rhombohedral Sb and trigonal Se.", "The crystal lies 46 meV per atom above another structure of this formula, one from the Materials Project in space group Pnma. That structure has a formation energy of −0.586 eV per atom and 23.5 Å³ per atom, and is listed with 20 atoms in its primitive cell. On its own mesh of k-points, that structure's gap is 0.9 eV in r²SCAN+rVV10 (a full calculation may find another magnetic order, and a gap that differs by about 1 eV). The Materials Project or the COD lists a sample in that space group.", "The magnetic order is undecided, since the lowest states are too close to rank with confidence.", "The gap depends on the order: in r²SCAN+rVV10 and on the same k-points, another state, with opposed spins and no net moment, has a gap that is 0.22 eV wider.", "The band gap runs from the top of the valence bands at the zone-boundary point k = (0.5, 0, 0) in the minority spin to the bottom of the conduction bands at a point near k = (0, 0.29, 0.5) in the other. The least direct gap within one spin lies at a point near k = (0.23, 0, 0.17). Here k is in the reciprocal axes of the conventional cell.", "Spin–orbit coupling changes the gap by at most a third, and on average narrows the direct gaps by under a third of the least one, so the bands are taken not to be inverted by it.", "Calculated moments can open a gap as narrow as this crystal's in one that is really a metal, as r²SCAN's do in TaSe₂, though a real gap may also be wider."]}, "run_times": {"relaxation_and_ground_state": ["The learned potential PET-OMat, first guess at the structure, which DFT may not use (10 atoms): 11 s on 4 vCPUs (AMD EPYC).", "r²SCAN+rVV10 single point, 3 runs (10 atoms, spin-polarised): from 15 s (36 k-points) to 20 s (72 k-points, light settings) on 4 vCPUs (AMD EPYC), summing to 50 s.", "r²SCAN+rVV10 single point, 20 runs (spin-polarised): from 6 s (10 atoms, 96 k-points, light settings) to 22 s (40 atoms, 24 k-points, light settings) on 16 vCPUs (AMD EPYC), summing to 4.2 min.", "r²SCAN+rVV10 relaxation, 5 runs (spin-polarised): from 17 s (10 atoms, 168 k-points, 2 steps) to 22 s (20 atoms, 80 k-points, 2 steps) on 16 vCPUs (AMD EPYC), summing to 1.7 min.", "r²SCAN+rVV10 single point with band energies, 4 runs (10 atoms, spin-polarised): from 8 s (160 k-points, bands at 11 k-points) to 26 s (160 k-points, bands at 159 k-points) on 16 vCPUs (AMD EPYC), summing to 62 s.", "r²SCAN+rVV10+SOC single point with band energies, 2 runs (10 atoms, 48 k-points): 20 s (with a search for the band edges over many further k-points) and 23 s (bands at 21 k-points) on 16 vCPUs (AMD EPYC).", "Together these used 2.1 vCPU-hours."]}}